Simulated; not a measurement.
{"formula": "LiMgAuSn", "space_group": "F-43m", "property": "surface energy and work function", "of": {"face": "(3 1 1)", "terminations": ["Mg, with Au at 0.50 Å beneath it as cut", "Li, with Sn at 0.50 Å beneath it as cut"]}, "method": {"name": "r²SCAN on a slab", "program": "dft", "known_error": "In our r²SCAN tests, work functions were 0.2 eV too low on average and up to 0.7 (37 faces of 16 crystals), and five elements' mean surface energies within 21% of measurement; compounds' are untested."}, "notes": ["The surface stress is rough: in our test on one face of a metal, it went from 0.8 to 1.9 N/m with the mesh and the thickness.", "The cut breaks 13.7 Li–Au (3.31 Å), 13.7 Mg–Sn (3.31 Å), 8.2 Au–Sn (2.87 Å), 8.2 Li–Mg (2.87 Å), 8.2 Li–Sn (2.87 Å) and 8.2 Mg–Au (2.87 Å) bonds per nm², for the two new faces together.", "The slab's two sides differ, so its energy and stress are their means, and any pair of numbers is in the order of the terminations.", "The slab is bare and stoichiometric. A learned potential (PET-OMat) chose its cut and starting positions, from which r²SCAN relaxed it, with its middle held. A reconstruction may have been missed, and no other thickness was tried.", "The values leave out spin–orbit coupling."], "caution": "Some of these results are doubtful; see the notes after them.", "values": {"mean_surface_energy_J_per_m2": 0.54, "work_function_eV": [3.88, 3.51], "mean_tensile_surface_stress_averaged_over_directions_N_per_m": 1.8, "outer_atoms_move_out_from_slab_middle_A": [{"Mg": -0.27}, {"Li": 0.03}]}, "structure": {"cell": {"a": 6.626}, "sites": [["Li", "4a", 0, 0, 0], ["Mg", "4c", 0.25, 0.25, 0.25], ["Au", "4b", 0.5, 0.5, 0.5], ["Sn", "4d", 0.75, 0.75, 0.75]], "relaxed_in": "r²SCAN", "starting_structure": "a calculated one from the Materials Project", "slab": {"atoms": 28, "thickness_A": 14.0, "surface_cell": {"a": 4.68, "b": 8.11, "gamma": 106.8}}}, "ground_state": {"method": "r²SCAN", "program": "dft", "energy_above_hull_meV_per_atom": 72, "magnetic_order": "none"}, "notes_on_the_results": {"notes": ["Relaxing moves Li atoms by up to 2.0 Å, so the values are of a face that has rearranged, and may no longer end as it was cut.", "Another cut of this face, which the learned potential puts about as low or lower, wasn't calculated to the end or failed a check."]}, "run_times": {"this_property": ["The learned potential PET-OMat, first guess at the structure, which DFT may not use (4 atoms): 9 s on 4 vCPUs (AMD EPYC).", "The learned potential PET-OMat, screening and relaxations of candidate slabs, 3 runs (at most 112 atoms): from 36 s (1 face) to 2.6 min (8 faces) on 16 vCPUs, summing to 4.5 min.", "r²SCAN relaxation in a fixed cell, 6 runs (cell with vacuum): from 15 s (16 atoms, 64 k-points, 5 steps) to 3.4 min (56 atoms, 20 k-points, 6 steps) on 16 vCPUs, summing to 8.1 min.", "r²SCAN single point, 8 runs: from 34 s (8 atoms, 1,386 k-points) to 1.9 min (28 atoms, 84 k-points, cell with vacuum) on 16 vCPUs, summing to 8.6 min.", "r²SCAN single point, 4 runs: from 32 s (16 atoms, 144 k-points, cell with vacuum) to 70 s (8 atoms, 1,620 k-points) on 4 vCPUs (AMD EPYC), summing to 3.4 min.", "Together these used 5.9 vCPU-hours.", "These runs were for 6 cuts of its faces together."]}}